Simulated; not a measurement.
{"formula": "WFe2Ni2", "space_group": "C2/m", "property": "plasma frequency and Fermi velocity", "method": {"name": "r²SCAN", "program": "The DFT code and BoltzTraP2 26.3.1", "known_error": "In our tests on 28 metals, its plasma frequencies missed the measured ones by 13% in the median and were mostly too high, most of all in the magnets Fe and FeSn, at 1.7 and 2.6 times the measured."}, "notes": ["BoltzTraP2 interpolated the bands from 922 irreducible k-points. The sums over the Fermi surface are at 300 K, without spin–orbit coupling. The plasma frequency is Drude's, unscreened. All electrons are taken to have one mean free path λ, which isn't calculated. Correlations that make electrons heavier are left out.", "These are the figures of the magnetic order that is given, and can change much with that order.", "The remaining notes are on the crystal's structure and ground state.", "r²SCAN puts the magnetic metals Cr, Fe and Co too low in energy beside many of their compounds, so one that has been made can seem unstable, most of all where that element is among its competing phases.", "r²SCAN can give a metal moments that are too large, or that the real one lacks, and can choose the wrong order."], "structure": {"cell": {"a": 8.083, "b": 3.58, "c": 5.794, "beta": 134.4}, "sites": [["W", "2a", 0, 0, 0], ["Fe", "4i", 0.407, 0, 0.2114], ["Ni", "4i", 0.1986, 0, 0.5969]], "relaxed_in": "r²SCAN", "starting_structure": "a calculated one from the Alexandria database"}, "values": {"plasma_frequency_eV": 3.12, "rms_fermi_velocity_1e5_m_per_s": 2.89, "resistivity_times_mean_free_path_1e-16_ohm_m2": 16.5, "lowest_plasma_frequency_eV": 2.65, "highest_plasma_frequency_eV": 3.8, "resistivity_times_mean_free_path_along_best_axis_1e-16_ohm_m2": 11.0, "resistivity_times_mean_free_path_along_worst_axis_1e-16_ohm_m2": 23.7, "spin_polarisation_of_current_percent": 9}, "ground_state": {"method": "r²SCAN", "program": "dft", "energy_above_hull_meV_per_atom": 168, "magnetic_order": "ferromagnetic"}, "notes_on_the_results": {"notes": ["The plasma frequency is 3.80 eV along b, 2.78 at 2° from a and 2.65 at 2° from the normal to the ab plane, with a root mean square of 3.12.", "The resistivity times λ is 11.0 × 10⁻¹⁶ Ω m² along b, 20.6 at 15° from a and 23.7 at 15° from the normal to the ab plane, with a harmonic mean of 16.5.", "The mean plasma frequency is 2.30 eV for the majority spin and 2.10 eV for the minority spin, which add in squares. In these sums the two spins have 0.14 and 0.40 states per eV and atom, with root-mean-square velocities of 4.23 and 2.26 × 10⁵ m/s. With one relaxation time, the current's spin polarisation is 9%, in favour of the majority spin."]}, "run_times": {"this_property": ["r²SCAN single point with band energies, 4 runs (5 atoms, 1,440 k-points, spin-polarised): from 11 s (bands at 320 k-points) to 28 s (bands at 461 k-points) on 16 vCPUs, summing to 85 s.", "BoltzTraP2, band interpolation and Boltzmann transport, 2 runs (5 atoms, 10 bands): 13 s (328 irreducible k-points) and 15 s (922 irreducible k-points) on 4 vCPUs (AMD EPYC).", "Together these used 25 vCPU-minutes."]}}